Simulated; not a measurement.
{"formula": "Y7Au2Te2", "space_group": "Imm2", "property": "magnetic ground state among collinear orders", "method": {"name": "r²SCAN", "program": "dft", "known_error": "On metals with no moment on V to Ni or in an f shell in our tests, it told rightly whether a magnet has a net moment or is an antiferromagnet in 4 of 7, gave moments to 7 of 18 that have no magnetic order, and made weak magnets' moments several times too large. Its competing phases and elements may have used one too. Put on one zero, their energies agreed within 0.13 meV per atom in nine of ten, but about one magnetic run in fifty ended in another state."}, "notes": ["The moments are spins alone, and a site's is that within a sphere whose radius is about 0.4 of its atom's shortest bond.", "A label such as Y1 counts that element's sites, in the structure's order.", "The values with spin–orbit coupling rest on a further run, with no atom moved and the spins started along c. All the others leave it out.", "The polarisation is averaged over about 0.1 eV."], "caution": "Some of these results are doubtful; see the notes after them.", "structure": {"cell": {"a": 4.055, "b": 15.596, "c": 9.824}, "sites": [["Y", "2a", 0, 0, 0], ["Y", "4d", 0, 0.1252, 0.4123], ["Y", "4d", 0, 0.3153, 0.6193], ["Y", "4d", 0, 0.3589, 0.261], ["Au", "4d", 0, 0.2383, 0.9219], ["Te", "2a", 0, 0, 0.6624], ["Te", "2b", 0, 0.5, 0.7567]], "relaxed_in": "r²SCAN", "starting_structure": "a calculated one from the Materials Cloud three-dimensional crystals database, as copied in the data set Massive Atomic Diversity"}, "values": {"magnetic_order": "ferromagnetic", "kind_of_order_is_decided_in_this_method": true, "net_moment_μB_per_formula_unit": 1.66, "magnetisation_T": 0.062, "site_moments_μB": {"Y1": 0.08, "Y2": 0.11, "Y3": 0.09, "Y4": 0.06}, "spin_polarisation_at_fermi_level_percent": 18, "with_spin_orbit": {"net_spin_moment_μB_per_formula_unit": 1.99}, "without_it_on_the_same_k_points": {"net_spin_moment_μB_per_formula_unit": 2.15}, "list_of_orders": [{"order": "parallel spins", "energy_meV_per_magnetic_atom": -0.1}, {"order": "weak moments", "energy_meV_per_magnetic_atom": 3.3}, {"order": "no moments", "energy_meV_per_magnetic_atom": 6.6}]}, "ground_state": {"method": "r²SCAN", "program": "dft", "energy_above_hull_meV_per_atom": 0}, "notes_on_the_results": {"notes": ["By their coarse meshes of k-points, the list's energies can be several meV off.", "Learned potentials relaxed some other structures of this formula and put them higher, and DFT didn't calculate them, so one may still be lower.", "The pairs that Te bridges at over 140° are Y–Te–Y at 5.98 to 6.09 Å (140 to 144°). DFT often gives a metal weak moments that the real one lacks, so this one's may not be real.", "This is the lowest state found from seven collinear starts. The list's distances and energies, per Y, are from rougher runs with fewer k-points, on the structure relaxed from parallel spins. With the two compared states relaxed and with the full k-points, the best other state lies 7.3 meV per Y higher."]}}